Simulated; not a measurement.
{"formula": "Ba5Ru2O10", "space_group": "P6_3/mmc", "property": "band gap and magnetic moments under pressure", "method": {"name": "r²SCAN, from cells of slightly less and more volume with the shape and atoms relaxed, at 0 K", "program": "dft", "known_error": "In our tests of r²SCAN on nine mostly stiff crystals without moments, the gap's dE/d ln V was on average 1.0 eV from the measured one and its dE/dP 7 meV per GPa, though a soft crystal's error per GPa can be many times that, and those tests say nothing of a magnet's slopes."}, "notes": ["The remaining notes are on the crystal's structure and ground state.", "A real form can lie above another if it is made at high pressure or temperature. DFT can also misrank two forms, as r²SCAN puts rutile above anatase, and hcp Co above bcc.", "r²SCAN can choose the wrong magnetic order, or give one to a crystal that really has none."], "caution": "The crystal's structure or ground state is in some doubt; see the notes after the results.", "structure": {"cell": {"a": 5.968, "c": 17.892}, "sites": [["Ba", "2c", "1/3", "2/3", 0.25], ["Ba", "4e", 0, 0, 0.1355], ["Ba", "4f", "1/3", "2/3", 0.0156], ["Ru", "4f", "1/3", "2/3", 0.6733], ["O", "2a", 0, 0, 0], ["O", "6h", 0.813, 0.626, 0.25], ["O", "12k", 0.4878, 0.9756, 0.6165]], "relaxed_in": "r²SCAN", "starting_structure": "a measured one from the Crystallography Open Database"}, "values": {"gap_slope_with_pressure_meV_per_GPa": -18.7, "gap_slope_with_log_volume_eV": 1.57, "least_direct_gap_slope_with_log_volume_eV": 1.57, "log_moment_slope_with_log_volume": 0.17, "hydrostatic_bulk_modulus_GPa": 83.9}, "ground_state": {"method": "r²SCAN", "program": "dft", "energy_above_hull_meV_per_atom": 9, "band_gap_eV": 1.28, "magnetic_order": "antiferromagnetic"}, "notes_on_the_results": {"notes": ["With 2% less and more volume (steps of 0.02 in ln V), and the shape and atoms relaxed, in the same magnetic order, the pressure changes by +1.75 and −1.60 GPa, which is a bulk modulus of 83.9 GPa. Each 1% of volume changes a by 0.45% and c by 0.10%.", "The r²SCAN gap changes by −31 meV when squeezed and by +32 meV when stretched, so dE/d ln V is 1.57 eV and dE/dP is −18.7 meV per GPa.", "The gap stays direct, so the least direct gap has nearly the same slope.", "The integral of the spin density's size, which is 0.34 μB per atom, changes by −0.34% when squeezed and by +0.32% when stretched, so d ln m/d ln V is 0.17.", "The remaining notes are on the crystal's structure and ground state.", "The crystal lies 9 meV per atom above another structure of this formula, one built by analogy with a form of Ba₅Nb₂O₁₀, in space group C222_1.", "Without a U, the gap in r²SCAN of a compound with moments on an open d shell can be several times too narrow.", "The ground state leaves out spin–orbit coupling, which is strong on Ru, and can change or remove the moments, and with them the order and any gap."]}, "run_times": {"this_property": ["r²SCAN relaxation in a fixed cell, 6 runs (68 atoms, 40 k-points, spin-polarised): from 7.3 min (4 steps) to 24 min (8 steps) on 16 vCPUs, summing to 82 min.", "r²SCAN single point with band energies, 3 runs (68 atoms, 40 k-points, bands at 40 k-points, spin-polarised): 6.2 to 9.9 min each on 16 vCPUs, summing to 23 min.", "Together these used 28 vCPU-hours."]}}